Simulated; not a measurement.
{"formula": "NiAu2(NH3)2(CN)4", "space_group": "C2/c", "property": "effective masses", "method": {"name": "r²SCAN+rVV10 without spin–orbit coupling or phonons, as the bare bands' conductivity masses, averaged over each edge's carriers at 300 K", "program": "The DFT code and BoltzTraP2 26.3.1", "known_error": "We have no test on magnets, whose masses depend strongly on the functional."}, "notes": ["A carrier's mass is the harmonic mean over directions.", "The distance to the next band is the least at one k-point, among the states within 0.1 eV of the edge.", "Spin–orbit coupling on its heavy atoms can change the masses markedly.", "The moments are held in their order, which a real crystal may have lost at 300 K. Another order, even of nearly the same energy, can halve or double a heavy mass.", "Coordinates of k are in the reciprocal axes of the conventional cell.", "The remaining notes are on the crystal's structure and ground state.", "Without a U, the gap in r²SCAN+rVV10 of a compound with moments on an open d shell can be several times too narrow.", "With spin–orbit coupling a gap in r²SCAN+rVV10 is usually too narrow, so it needn't be nearer the real one than the gap without.", "r²SCAN+rVV10 can choose the wrong magnetic order, or give one to a crystal that really has none."], "caution": "The crystal's structure or ground state is in some doubt; see the notes after the results.", "values": {"electron_mass_mₑ": 0.49, "electron_masses_by_direction_mₑ": {"along c": 0.2, "along b": 0.89, "normal to the bc plane": 27}, "electron_density_of_states_mass_mₑ": 1.2, "effective_density_of_conduction_states_at_300_K_per_cm3": 3.4e+19, "conduction_bottom_at": "zone-boundary point k = (0.5, 0.5, 0)", "distance_to_the_next_conduction_band_of_its_spin_eV": 0.44, "hole_mass_mₑ": 0.44, "hole_masses_by_direction_mₑ": {"along c": 0.15, "normal to the bc plane": 11, "along b": 27}, "hole_density_of_states_mass_mₑ": 2.2, "effective_density_of_valence_states_at_300_K_per_cm3": 7.9e+19, "valence_top_at": "zone-boundary point k = (0.5, 0.5, 0)", "distance_to_the_next_valence_band_of_its_spin_eV": 0.63}, "structure": {"cell": {"a": 17.546, "b": 10.155, "c": 6.017, "beta": 109.64}, "sites": [["Ni", "4c", 0.25, 0.25, 0], ["Au", "4a", 0, 0, 0], ["Au", "4e", 0, 0.289, 0.25], ["C", "8f", 0.0995, 0.2934, 0.5281], ["C", "8f", 0.1085, 0.0756, 0.0521], ["N", "8f", 0.1587, 0.2931, 0.6901], ["N", "8f", 0.1706, 0.1228, 0.0714], ["N", "8f", 0.2081, 0.3931, 0.1793], ["H", "8f", 0.1519, 0.4256, 0.0838], ["H", "8f", 0.2038, 0.353, 0.3294], ["H", "8f", 0.2447, 0.4733, 0.2281]], "relaxed_in": "r²SCAN+rVV10", "starting_structure": "a measured one from the Crystallography Open Database"}, "ground_state": {"method": "r²SCAN+rVV10", "program": "dft", "energy_above_hull_meV_per_atom": 177, "magnetic_order": "antiferromagnetic", "kind_of_order_is_decided_in_this_method": false}, "notes_on_the_results": {"notes": ["The remaining notes are on the crystal's structure and ground state.", "Its volume ends 5% smaller than in the measured structure from which it began.", "The magnetic order is undecided, since the lowest states are too close to rank with confidence.", "The gap depends on the order: in r²SCAN+rVV10 and on the same k-points, another state, with a net moment of 2.0 μB per formula unit, has a gap that is 0.06 eV narrower."]}, "run_times": {"this_property": ["r²SCAN+rVV10 single point with band energies, 6 runs (38 atoms, 75 k-points, spin-polarised): from 48 s (bands at 52 k-points) to 3.4 min (bands at 320 k-points) on 16 vCPUs (AMD EPYC), summing to 13 min.", "BoltzTraP2, band interpolation and Boltzmann transport (38 atoms, 4 bands, 730 irreducible k-points): 21 s on 4 vCPUs (Intel Xeon).", "Together these used 3.5 vCPU-hours."]}}